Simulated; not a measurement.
{"formula": "LiNbO3", "space_group": "R3c", "property": "point defect", "of": {"defect": "Sb on Nb's site"}, "method": {"name": "DD-RSH-CAM supercell at one k-point, with the atoms relaxed from where r²SCAN left them after a search in PBEsol, and corrected for its size, with r²SCAN's changes of energy in a larger supercell of 190 atoms", "program": "VASP 6.6.1, with our DFT code for the band gap and the permittivities, and pydefect 0.10.1 for the correction", "known_error": "This sort of defect wasn't checked systematically, but donors' levels deeper than 0.1 eV were 0.4 eV from measured ones on average, and anion vacancies' 0.2 eV; those tests had no larger supercell and no relaxation in the hybrid. This method failed a later check on impurities of many sorts, though it would have passed without the cases in Ge. It missed 6 of 24 measured levels, and we allowed at most a fifth. With each missed one put at a band edge, it was off by 19% of the gap on average, and a guess of mid-gap by 28%. That leaves out 82 more, which it hadn't settled or hadn't been run for. Of the 17 in hosts other than Ge it missed 3, and was off by 14%, against that guess's 25%."}, "notes": ["Charges from +4 to −2 were calculated, in a supercell of 80 atoms whose images lie 10.3 Å apart. There, at one mean-value k-point, away from Γ, VASP relaxed 41 defect structures with PBEsol, and then, with r²SCAN, the best at each charge that the defect held. A relaxation stops, often at its first step in the second functional, once it is predicted to gain under 4 meV more in the first or 8 meV in the second, and that gain is counted. One that runs out of steps may have up to 50 meV left. The size correction (after Kumagai and Oba) uses a static permittivity of 24 to 39 by axis.", "An electron that might trap itself beside it wasn't sought. This Sb has no valence electron left to give once the defect's charge is 0, so at +4 the further holes are on the host's atoms. Only the nearest neighbours are listed, so longer bonds may be left out.", "The remaining notes are on the crystal's structure and ground state.", "In a wide-gap oxide of Ti, V, Nb, Ta, Mo or W, the gap in r²SCAN is typically 0 to 15% below the measured edge of absorption, by our tests."], "structure": {"cell": {"a": 5.137, "c": 13.885}, "sites": [["Li", "6a", 0, 0, 0], ["Nb", "6a", 0, 0, 0.2178], ["O", "18b", 0.0448, 0.3436, 0.2808]], "relaxed_in": "r²SCAN", "starting_structure": "a measured one from the Crystallography Open Database"}, "values": {"host_band_gap_eV": 6.21, "stable_charges": null, "transition_levels": [{"charges": "+4/+1", "above_valence_band_eV": 1.73, "below_conduction_band_eV": 4.48}, {"charges": "+1/0", "above_valence_band_eV": 1.78, "below_conduction_band_eV": 4.43}, {"charges": "0/-1", "above_valence_band_eV": 5.22, "below_conduction_band_eV": 0.99}, {"charges": "-1/-2", "above_valence_band_eV": null, "below_conduction_band_eV": null}], "capture_of_a_carrier": {"charge_before": 1, "captures": "electron", "zero_phonon_line_eV": 4.43, "relaxation_energy_eV": 1.63, "mean_phonon_energy_meV": 58, "huang_rhys_factor": 28.2, "classical_barrier_to_nonradiative_capture_eV": 1.2, "emission_peak_if_radiative_eV": 2.8, "emission_width_at_300_K_eV": 0.81}}, "ground_state": {"method": "r²SCAN", "program": "our DFT code", "energy_above_hull_meV_per_atom": 0, "magnetic_order": "none"}, "notes_on_the_results": {"notes": ["VASP then relaxed the perfect cell and eight of the defect's structures in DD-RSH-CAM, on the same lattice. The perfect cell's atoms moved by up to 0.04 Å, which gained 0.47 eV, and the defect's structures were given the same moves beforehand. The valence-band top is the perfect cell's highest level, moved by r²SCAN's step from its k-point to the true top. The gap of 6.21 eV is DD-RSH-CAM's by our DFT code on r²SCAN's structure, plus the 0.15 eV by which relaxing widened it at the cell's k-point. DD-RSH-CAM's share of exact exchange falls from 100% at short range to 20% at long range, which is the inverse of the crystal's electronic permittivity, and is half way between at 0.3 Å. Where a band edge is made of d levels whose shell isn't full, DD-RSH-CAM's gap can be far too wide: by 1 to 3 eV in the monoxides from MnO to NiO (Liu et al., 2020, J. Phys.: Condens. Matter 32, 015502). In our tests it is 0.7 eV too wide in TiO₂, whose shell is empty, and in LiCoO₂, whose cobalt has no moment, it is 6.5 eV where HSE06 gives 4.2.", "The study in r²SCAN has these doubts. At a charge of −2, but for the move of the conduction-band bottom to HSE06's, electrons are bound hardly more deeply than in the perfect crystal, if at all, and may lie on the host. So that charge isn't counted. By this method a hole also traps itself in the perfect crystal, by 0.73 eV, so no more than the rest of its depth binds it to the defect. Whether a charge more negative than 0 is stable isn't known, since that turns on an energy that this method can't give. The hybrid started only from its structures, so a level beside a charge of −2 isn't settled here either.", "With r²SCAN, VASP also relaxed the states that are stable or nearly so in a larger supercell, of 190 atoms whose images lie 13.7 Å apart, and corrected them likewise. That changed their energies by +0.06 eV at +4, +0.07 eV at +3, +0.03 eV at +2, −0.01 eV at +1, −0.01 eV at 0, +0.04 eV at −1 and +0.02 eV at −2. DD-RSH-CAM wasn't run in that cell, and its energies at those charges are given the same changes.", "As the Fermi level rises through the gap, the defect's charge seems to go from +4 to +1, then 0, then −1, then −2. (+4/+1) lies 1.73 eV above the valence-band top and 4.48 eV below the conduction-band bottom. It takes more than one electron at once (negative U), and there the charge +3 lies 0.54 eV higher and +2 lies 0.41 eV higher. (+1/0) lies 1.78 eV above the valence-band top and 4.43 eV below the conduction-band bottom. (0/−1) lies 5.22 eV above the valence-band top and 0.99 eV below the conduction-band bottom. (−1/−2) isn't settled, and came out 5.32 eV above the valence-band top and 0.89 eV below the conduction-band bottom.", "Counting from the valence-band top, the study from r²SCAN's energies, in HSE06's gap of 5.0 eV, has (+4/+1) at 0.75 eV; (+1/0) at 1.00 eV; (0/−2) at 4.29 eV. That puts (+4/+1) 4.28 eV, (+1/0) 4.03 eV and (0/−2) 0.74 eV below HSE06's conduction-band bottom. That study's energy at a charge of +1 isn't plain r²SCAN's, whose self-interaction tends to spread a carrier. The trapped hole's energy is taken from its orbital, as calculated in the same structure without that carrier. Not all of that study's levels are settled.", "At a charge of 0, it has 6 O at 1.92 to 2.01 Å, where Nb had 6 O at 1.86 to 2.13 Å. At a charge of −1, with one unpaired electron and 76% of the atoms' spin on one Nb, it has 6 O at 1.93 to 2.03 Å, where Nb had 6 O at 1.86 to 2.13 Å. At a charge of +1, with one unpaired electron and 84% of the atoms' spin on one O, it has 6 O at 1.91 to 2.06 Å, where Nb had 6 O at 1.86 to 2.13 Å. At a charge of −2, it has 6 O at 2.01 to 2.40 Å, where Nb had 6 O at 1.86 to 2.13 Å. At a charge of +4, it has 5 O at 1.84 to 2.04 Å, where Nb had 6 O at 1.86 to 2.13 Å (of which 1 O is now 2.65 Å away), and lies 0.3 Å off the site, and one O atom has moved 1.6 Å off its site, and two O have formed a bond of 1.40 Å.", "At a charge of +2 it can rearrange, but the best such structure that was found misses being stable by 0.41 eV where it comes nearest: it has 6 O at 1.87 to 2.07 Å, where Nb had 6 O at 1.86 to 2.13 Å, and lies 0.3 Å off the site, and one O atom has moved 0.9 Å off its site, and two O have formed a bond of 1.49 Å.", "The defect's own relaxation in DD-RSH-CAM gained 0.17 eV at +4, 0.20 eV at +3, 0.07 eV at +2, 0.73 eV at +1, 0.02 eV at 0, 0.38 eV at −1 and 0.10 eV at −2. With self-interaction taken out, the study in r²SCAN traps a hole 1.00 eV from the valence-band top, at a charge of +1. Methods can differ by half an eV or more on such a carrier, even on one structure.", "At a charge of +1 the defect can capture an electron from the conduction-band bottom, which frees 4.43 eV. The atoms then move, by 2.9 amu^½ Å in mass-weighted distance, and give 1.63 eV to phonons, so the emission peaks at 2.80 eV. Of that relaxation, 0.38 eV is the correction for the cell's size, mostly for the ions' polarisation beyond it. The motion and its forces are only those within the cell. By the forces that set off that motion, the phonons' mean energy is 58 meV, and so the Huang–Rhys factor is 28. That makes the band 0.72 eV wide at half its height in the cold, and 0.81 eV at 300 K. The two states' parabolas cross 1.2 eV up, which is the classical barrier to capture without light. Any error in DD-RSH-CAM's gap passes into these energies. Stiff modes rule the phonons' mean energy, so the Huang–Rhys factor is a lower bound. This hybrid's light wasn't checked against measurement.", "In the study in r²SCAN, the last hole at a charge of +4 is bound hardly more deeply, if at all, than one that traps itself in the perfect crystal, which gains 0.73 eV with its self-interaction avoided. So it may belong or pass to the host, and that charge may not be stable. In the study in r²SCAN, but for the move of the conduction-band bottom to HSE06's, the last electron at a charge of −1 is bound hardly more deeply, if at all, than one that traps itself in the perfect crystal, which gains 0.37 eV with its self-interaction avoided. So it may belong or pass to the host, and that charge may not be stable.", "This defect has no settled list of stable charges in HSE06 or DD-RSH-CAM, so the functionals aren't compared on those, or on whether it has donor or acceptor levels. Of the levels that can be compared, (+4/+1) differs most: r²SCAN and DD-RSH-CAM put it 15% and 28% of the way up their gaps, and differ by 13% of the gap. Levels that aren't settled in HSE06 or DD-RSH-CAM are left out of this comparison, and the functionals may differ more on those. These results aren't independent: each hybrid starts from r²SCAN's structures and spins and tries no other charge, and r²SCAN takes HSE06's band edges."]}, "run_times": {"this_property": ["Our DFT code, r²SCAN DFPT permittivity and Born charges with their ground state (10 atoms, 108 k-points, further k-points of its own for the field's response): 11 s on 4 vCPUs (Intel Xeon).", "Our DFT code, RPA@r²SCAN dielectric matrix at one q-point with its ground state (10 atoms, 4 k-points, 950 empty bands, 150 eV screening cutoff): 3 s on 16 vCPUs (AMD EPYC).", "Our DFT code, DD-RSH-CAM single point (10 atoms, 4×4×4 k-mesh): 25 s on 16 vCPUs (AMD EPYC).", "Our DFT code, DD-RSH-CAM's screened stand-in single point with band energies (10 atoms, 4×4×4 k-mesh, bands at 5 k-points): 25 s on 16 vCPUs (AMD EPYC).", "Our DFT code, r²SCAN single point (10 atoms, 108 k-points): 6 s on 4 vCPUs (AMD EPYC).", "Our DFT code, HSE06 single point with band energies (10 atoms, 4×4×4 k-mesh, bands at 5 k-points): 23 s on 16 vCPUs (AMD EPYC).", "Our DFT code, r²SCAN single point with band energies (10 atoms, 6×6×6 k-mesh, bands at 4 k-points): 8 s on 4 vCPUs (AMD EPYC).", "Our DFT code, r²SCAN DFPT Γ-point phonons, permittivity and Born charges with their ground state (10 atoms, 108 k-points, further k-points of its own for the field's response): 26 s on 4 vCPUs (AMD EPYC 9R45).", "pydefect, finite-size charge corrections, 63 runs: 2 to 4 s each on 4 vCPUs, summing to 2.7 min.", "Its runs, timed or not, include those on the perfect crystal, and the semilocal search for the defect's structures."]}}